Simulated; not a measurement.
{"formula": "Pb2YTaO6", "space_group": "C2/m", "property": "refractive index and optical absorption", "method": {"name": "r²SCAN by independent particles, moved to HSE06's gap, without excitons, local fields, phonons or spin–orbit coupling", "program": "dft", "known_error": "In our tests on 54 crystals with direct gaps over 1.2 eV, it missed the refractive index measured below the gap by 3% on average, while Abbe numbers were about a quarter too high, and absorption near the edge was often only half the measured."}, "notes": ["If p, d or f levels of Pb form a band edge, spin–orbit coupling mixes them, which can shrink the spread between polarisations.", "The onsets share the error of HSE06's gap. In our tests on 25 oxides of early transition metals to which it gave 2 to 4 eV, HSE06 missed the measured gap, mostly an edge of absorption, by 0.4 eV on average, and was usually too wide.", "Coordinates of k are in the reciprocal axes of the conventional cell.", "The remaining notes are on the crystal's structure and ground state.", "The gap in r²SCAN is typically 20 to 30% too narrow, by our tests.", "With spin–orbit coupling a gap in r²SCAN is usually too narrow, so it needn't be nearer the real one than the gap without."], "caution": "Some of these results are doubtful; see the notes after them.", "structure": {"cell": {"a": 10.039, "b": 5.859, "c": 5.966, "beta": 124.94}, "sites": [["Pb", "4i", 0.2457, 0, 0.7209], ["Y", "2a", 0, 0, 0], ["Ta", "2d", 0, 0.5, 0.5], ["O", "4i", 0.2683, 0, 0.1875], ["O", "8j", 0.0516, 0.26, 0.3204]], "relaxed_in": "r²SCAN", "starting_structure": "a calculated one from the Open Quantum Materials Database"}, "values": {"refractive_index_at_long_wavelengths": 2.34, "electronic_permittivity": 5.48, "refractive_index_at_589_nm": 2.43, "refractive_index_at_589_nm_by_polarisation": {"along b": 2.41, "at 22° from c": 2.42, "at 13° from a": 2.47}, "birefringence_at_long_wavelengths": 0.04, "birefringence_at_589_nm": 0.054, "abbe_number": 19, "onset_of_direct_absorption_at_1_per_μm_eV": 3.32, "onset_above_band_gap_eV": 0.26, "onset_of_direct_absorption_at_10_per_μm_eV": 4.43, "direct_absorption_at_589_nm_per_μm": 0, "efficiency_of_an_ideal_solar_cell_0.5_μm_thick_by_direct_absorption_percent": 1.8}, "ground_state": {"method": "r²SCAN", "program": "dft", "energy_above_hull_meV_per_atom": 54, "magnetic_order": "none"}, "notes_on_the_results": {"notes": ["Every transition is moved up by 0.62 eV, which makes the least direct gap 3.24 eV, as in HSE06. The band gap in HSE06 is 3.06 eV, and without phonons nothing is absorbed between the two.", "The transition across r²SCAN's least direct gap, at the zone-boundary point k = (1, 0, 0), is allowed: its Kane energy 2|p|²/m is 2.19 eV, as a mean over polarisations.", "Some polarisation reaches 1 per μm at 3.25 eV, and at 4.27 eV all of them do, a spread of 1.02 eV. The first polarisation lies nearly perpendicular to the bc plane and the last along b, 90° apart.", "Up to 10 eV, the mean ε₂, smoothed by 0.1 eV, has a peak of 9.9 at 5.9 eV.", "Sunlight (AM1.5G) offers 1.5 mA/cm² above the band gap of 3.06 eV, of which a film 500 nm thick on a mirror, with no reflection at its front, absorbs 0.7 by direct transitions. With only the radiative loss of a perfect absorber with that gap, a film's efficiency would be 1.8%.", "Spin–orbit coupling, which is left out, narrows the least direct gap by 0.30 eV, and may move the onsets by as much. A solar cell's efficiency could be far from this one."]}, "run_times": {"this_property": ["HSE06 single point with band energies (10 atoms, 4×4×4 k-mesh, bands at 2 k-points): 9 s on 16 vCPUs (AMD EPYC).", "r²SCAN single point with independent-particle optics (10 atoms, 5×5×5 k-mesh, 86 bands, k·p interpolation between the k-points): 69 s on 4 vCPUs (Intel Xeon).", "r²SCAN single point with independent-particle optics (10 atoms, 5×5×5 k-mesh, 1 k-point for the optics, 27 empty bands): 20 s on 4 vCPUs (Intel Xeon).", "Together these used 8.3 vCPU-minutes."]}}